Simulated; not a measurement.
{"formula": "SrNiAuP", "space_group": "P4/nmm", "property": "optical response and colour of a metal", "method": {"name": "r²SCAN", "program": "dft", "known_error": "In our tests on 21 metals, its reflectance near 633 nm missed the measured one by 4 percentage points in the median, but by 19 to 28 in copper, TiN and AuAl₂, and in an earlier test by 38 in VN."}, "notes": ["The spectrum is that of independent particles, without local fields or spin–orbit coupling. The free electrons' damping isn't calculated, but taken as 0.1 eV. The transitions between bands are smeared by 0.1 eV, and their lifetimes, which would smooth peaks and dips, are left out.", "A reflectance is a flat surface's at normal incidence, and the colour is that of its mirror reflection in daylight. They and ε are means over polarisations. The film is free-standing and has that mean ε, and the sunlight is AM1.5G. The sphere is far smaller than the wavelength, and a value for a range is a mean over photon energy.", "r²SCAN puts the filled d bands of Au too high, so any transitions from them begin too low, in a true metal by some tenths of an eV.", "The lowest plasmon is taken as the first energy at which ε₁ rises through zero with an ε₂ under 2, or under 5 if that zero is sharp. The strongest peak of energy loss can lie far higher. Over 8 eV ε₁ often grazes zero, so the plasmon can be many eV wide, and another zero could have counted. Its energy hasn't been tested against measurement."], "values": {"unscreened_plasma_energy_of_free_electrons_eV": 4.59, "least_unscreened_plasma_energy_over_polarisations_eV": 1.61, "polarisation_of_plasmon_and_onset": "across c", "lowest_plasmon_eV": 12.33, "interband_onset_eV": null, "reflectance_percent": {"450 nm": 39, "550 nm": 47, "633 nm": 52, "650 nm": 54}, "permittivity_at_633_nm": {"ε1": -4.4, "ε2": 8.3}, "interband_ε2": {"0.5 eV": 71, "0.75 eV": 52, "1 eV": 20, "1.25 eV": 13, "1.5 eV": 13, "2 eV": 8.2, "3 eV": 5.8, "5 eV": 5.5}, "plasmonic_quality_−ε1/ε2_at_633_nm": 0.53, "colour_CIELAB": {"L*": 74, "a*": 2, "b*": 9, "C*": 9}, "sunlight_absorbed_by_an_opaque_piece_percent": 42, "daylight_through_a_10_nm_film_percent": 46, "width_of_hyperbolic_range_eV": 0.0, "absorption_of_a_small_sphere_in_water_um2_per_um3": {"400 to 700 nm": 28, "700 to 1350 nm": 7.4}, "mean_interband_ε2_from_800_to_2500_nm": 31}, "structure": {"origin_choice": 2, "cell": {"a": 3.871, "c": 10.669}, "sites": [["Sr", "2c", 0.25, 0.25, 0.2514], ["Ni", "2a", 0.75, 0.25, 0], ["Au", "2b", 0.75, 0.25, 0.5], ["P", "2c", 0.25, 0.25, 0.892]], "relaxed_in": "r²SCAN", "starting_structure": "a calculated one from the Alexandria database"}, "ground_state": {"method": "r²SCAN", "program": "dft", "energy_above_hull_meV_per_atom": 73, "magnetic_order": "none"}, "notes_on_the_results": {"notes": ["The free electrons' plasma energy is 4.59 eV (5.5 across c and 1.6 along c). The plasmon is given for light polarised across c, where the crystal conducts best. That polarisation's ε₁ first rises through zero at 3.85 eV, but with an ε₂ of 3.8 that is too damped to count as a plasmon. With such a loss a zero counts only if its width is under a fifth of its energy, and this one's width is 1.06 eV. The lowest zero that is sharp, or has little loss, is the plasmon at 12.33 eV. By axis, the lowest plasmons are: none under 8 eV (a zero at 3.85 eV is too damped) across c and 7.16 eV (a zero at 0.19 eV is too damped) along c.", "Up to 8 eV, the mean ε₂ of the transitions between bands has local peaks of 73 at 0.6 eV and 6.4 at 4.6 eV. For light polarised across c, the ε₂ of the transitions between bands is already over 1 at 0.3 eV, the lowest energy that is looked at, so no onset is given. A clear window, in which it stays under 1 just above the plasmon, is looked for only where the plasmon lies under 5 eV.", "At 633 nm, by axis, ε is −7.0 + 9.1i across c and 0.93 + 6.7i along c. Depending on the polarisation, it reflects 61% across c and 33% along c, a contrast of 29 points by the unrounded values.", "Between 0.5 and 5 eV, a small sphere of it in water absorbs with its most prominent peak at 3.60 eV, where its cross-section for each volume is 54 μm² per μm³ and ε is −1.8 + 4.2i for the polarisation that absorbs most. The sphere's plasmon needs ε₁ near −3.5 and a small ε₂.", "From 1.83 eV to 3.85 eV, ε₁ is negative for one polarisation and positive for another, and that is the widest of several such stretches. But to count as hyperbolic it has to be larger in size than ε₂ in both, and no such range is 0.05 eV wide. Within that stretch it comes nearest at 2.56 eV, where ε is −4.4 + 8.1i across c and 2.4 + 3.6i along c."]}, "run_times": {"this_property": ["r²SCAN single point with independent-particle optics (8 atoms, 384 k-points, 192-point k-mesh for the optics, 121 bands, k·p interpolation between the k-points): 58 s on 4 vCPUs (AMD EPYC)."]}}